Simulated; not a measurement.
{"material": "amorphous SiO₂/largely crystalline HfO₂ with an oxide layer of 75% Po and 25% Ga", "family": "dipole layers between amorphous silica and largely crystalline hafnia", "design": {"dopant": "Po", "codopant": "Ga", "share": 25}, "added_cations_1e14_per_cm2": {"Ga": 1.81, "Po": 5.44}, "method": "Learned potentials made this structure. NEP89 quenched the two films, and PET-MAD relaxed them, and then, with every mass set to 25 u, melted the middle of the stack at 5000 K, held it at 3200 K for 4.5 ps, cooled it to 1400 K in 9 ps and then to 100 K, and relaxed it. r²SCAN at 500 eV (PAW, Γ point, dipole correction) then relaxed it for up to 12 steps, towards 0.12 eV/Å. Atoms tagged 0 stayed where the potentials put them, and those tagged 2 moved as one body. The undoped stacks' and crystalline oxides' values were calculated beforehand in the DFT code, with the same PAW files. A threshold shift is the vacuum step of a blank, which is the same stack with a layer of HfO₂, less this stack's.", "check_against_measurements": "This method missed its check: for six elements, differences between mean shifts were 0.32 V off, where 0.25 was allowed and predicting no change gives 0.44. That supports a large change's direction, and not its size. The other quantities are unchecked. No measured shift was compared for Ga. No measured shift was compared for Po.", "limits": "There is no silicon channel, gate metal or fixed charge, and the layer was put at the interface by hand. The potentials have no explicit long-range electrostatics. PET-MAD's energies favour large dipoles more than r²SCAN's do, so it probably exaggerates differences between layers. The slab's free faces can set its gap. The melt's height is fixed by an assumed volume for each oxide, which the added thickness mostly repeats.", "note": "This is one small glass. Its step scatters from glass to glass by 0.6 to 1.2 V, depending on the layer, so only the mean of many is a prediction. A state's shares are as the DFT code divides it among the atoms, and another division would give other shares.", "zero_of_the_shifts": "The blank only adds HfO₂ to HfO₂, which should shift nothing, yet its vacuum step lies 0.26 ± 0.05 V from that of the stack with no layer, for an unknown cause. So the zero of these shifts is unsure by about that much, and those from the blank were mostly more negative than the measured ones.", "threshold_shift_of_all_cells_V": {"mean": -0.705, "standard_error": 0.066, "cells": 123, "mean_from_the_stack_with_no_layer": -0.446}, "r2SCAN": {"vacuum_step_hafnia_less_silica_eV": -0.333, "slab_gap_eV": 2.378, "highest_filled_state_shares": {"Si": 0.0, "O": 0.96, "Hf": 0.04, "Ga": 0.0, "Po": 0.0}, "lowest_empty_state_shares": {"Si": 0.03, "O": 0.47, "Hf": 0.02, "Ga": 0.0, "Po": 0.49}, "threshold_shift_V": -1.268, "largest_force_left_eV_per_angstrom": 0.084, "dopants": {"Ga": {"effective_coordination_number": 4.37, "oxygen_bond_angstrom": 1.901, "share_of_its_oxygens_on_Si": 0.0, "share_of_its_oxygens_on_Hf": 1.0}, "Po": {"effective_coordination_number": 3.89, "oxygen_bond_angstrom": 2.103, "share_of_its_oxygens_on_Si": 0.36, "share_of_its_oxygens_on_Hf": 0.5}}, "Si_O_Si_bridges": 43, "oxygens_on_one_Si": 11, "O_O_bonds": 0}, "structure_from_the_learned_potentials": {"cell_angstrom": [10.5, 10.5, 29.0], "elements": "Si Si Si Si O Si O O O O O O O O Si O Si O O O O Si Si O Si O Si Si O Si O Si O O Si O O Si Si O Si O O O Si O Si O O O O O O O O Si O O O Si O O O O O O Si O O O Si O O O O Hf Hf Hf O O Hf O Hf O Hf O O Hf O O Hf Hf O O Hf Hf O O Hf Hf O O O O Hf O O Hf O Hf O O Hf O O O O O O O Hf O O O O Hf Hf O O O O O Hf Hf O O O O O O O O Hf Hf O O Ga Ga O O O Po O O Po O Po O Po O O Po O O O Po O", "tags": "10110101010010101001100110010000001010010001110011011111001011010101111012222222211112211112212111111122111221212121221211121121221112221212222211111111111111111111111", "positions_angstrom": [[9.22, 9.854, 17.274], [0.029, 0.477, 6.155], [5.457, 1.131, 10.729], [1.986, 2.188, 9.893], [0.359, 4.674, 5.516], [0.282, 3.941, 11.34], [9.82, 3.483, 7.538], [7.15, 1.121, 11.241], [0.684, 6.24, 7.726], [8.442, 10.357, 9.536], [0.181, 1.954, 5.504], [3.672, 9.9, 7.807], [0.206, 7.491, 9.967], [10.15, 7.222, 5.527], [4.441, 3.781, 9.478], [7.643, 7.976, 5.605], [10.371, 6.128, 9.117], [6.54, 6.491, 7.403], [8.519, 3.264, 5.235], [4.637, 10.19, 10.358], [2.745, 8.368, 9.772], [5.299, 6.483, 8.415], [2.772, 0.63, 7.206], [5.96, 4.475, 12.541], [7.677, 1.306, 9.675], [7.267, 3.893, 7.457], [9.726, 9.904, 8.676], [5.219, 5.74, 13.235], [4.418, 3.445, 7.906], [9.18, 8.419, 6.031], [9.658, 9.838, 5.356], [4.358, 3.107, 6.336], [4.987, 6.878, 5.324], [2.139, 1.494, 8.434], [2.113, 5.656, 12.97], [1.559, 10.446, 6.364], [7.716, 9.288, 16.975], [0.732, 6.16, 6.096], [6.57, 6.749, 5.815], [5.212, 7.977, 9.087], [3.713, 6.039, 5.987], [9.44, 8.628, 7.65], [3.912, 6.239, 7.591], [5.086, 2.733, 10.508], [4.054, 9.168, 9.236], [10.336, 9.599, 16.139], [8.556, 4.02, 8.412], [9.779, 0.637, 7.6], [6.993, 9.118, 12.996], [2.16, 6.664, 11.693], [2.232, 6.563, 5.594], [0.511, 2.64, 10.386], [5.207, 5.27, 9.545], [1.279, 9.092, 11.851], [8.331, 2.804, 9.506], [1.595, 7.88, 10.805], [7.074, 5.351, 5.164], [8.817, 5.601, 8.735], [9.386, 3.861, 12.127], [9.993, 3.36, 5.927], [0.35, 5.056, 10.182], [2.864, 3.567, 9.915], [3.708, 4.437, 5.639], [0.472, 10.055, 9.661], [3.584, 1.677, 6.247], [1.256, 6.309, 14.154], [7.146, 3.866, 5.833], [3.654, 5.408, 13.482], [2.161, 0.97, 11.003], [6.2, 1.119, 9.091], [0.839, 0.02, 11.205], [5.812, 2.971, 5.602], [3.305, 2.575, 18.884], [0.8, 6.625, 23.783], [7.803, 6.625, 23.776], [4.303, 0.006, 22.305], [6.052, 2.671, 23.406], [7.802, 0.008, 22.307], [6.052, 4.141, 22.013], [9.555, 6.67, 21.82], [9.552, 2.67, 23.412], [6.826, 6.404, 17.089], [7.936, 4.556, 13.266], [6.238, 3.07, 15.973], [9.148, 7.576, 19.775], [6.054, 6.669, 21.82], [9.553, 4.142, 22.022], [6.083, 6.248, 19.214], [2.474, 5.21, 17.85], [8.611, 3.935, 17.532], [2.05, 3.329, 17.317], [7.803, 5.256, 22.303], [7.798, 3.818, 23.833], [9.101, 0.988, 17.544], [0.803, 5.258, 22.308], [9.723, 2.746, 16.288], [4.906, 1.061, 12.368], [8.496, 4.227, 15.106], [1.736, 10.297, 16.075], [2.663, 0.877, 19.656], [9.678, 9.25, 18.73], [4.958, 8.129, 18.54], [2.549, 1.422, 21.823], [2.551, 9.394, 22.022], [9.406, 1.188, 19.628], [0.736, 5.181, 20.245], [7.251, 8.001, 19.525], [0.8, 0.008, 22.309], [6.054, 1.418, 21.823], [6.075, 9.803, 19.285], [2.549, 6.672, 21.825], [0.787, 0.432, 20.179], [4.302, 5.257, 22.304], [0.319, 2.898, 18.572], [4.304, 6.623, 23.778], [1.468, 4.259, 12.424], [9.552, 9.393, 22.017], [4.303, 3.816, 23.831], [4.312, 10.388, 20.2], [6.053, 9.39, 22.016], [5.147, 2.647, 17.683], [7.786, 0.059, 20.175], [7.884, 5.588, 20.111], [0.802, 1.376, 23.784], [8.477, 2.83, 19.922], [9.501, 4.374, 19.282], [2.552, 2.67, 23.409], [2.723, 10.382, 17.886], [7.801, 9.067, 23.833], [0.799, 9.068, 23.834], [5.946, 4.405, 18.247], [3.694, 2.786, 16.312], [2.452, 6.033, 19.646], [2.551, 7.921, 23.41], [4.303, 9.065, 23.832], [0.803, 3.818, 23.836], [9.743, 6.368, 18.423], [7.803, 1.376, 23.782], [0.613, 4.278, 16.102], [4.302, 1.374, 23.778], [2.552, 4.143, 22.02], [9.552, 1.421, 21.826], [6.053, 7.919, 23.406], [9.551, 7.92, 23.406], [5.25, 7.084, 12.275], [7.216, 2.532, 13.417], [7.196, 4.613, 16.539], [3.254, 8.493, 17.888], [2.921, 0.072, 14.519], [2.122, 7.842, 19.165], [2.361, 8.339, 16.299], [0.587, 6.465, 16.118], [5.708, 0.596, 14.79], [6.23, 5.866, 14.522], [7.174, 7.762, 15.563], [9.482, 1.618, 14.659], [8.378, 0.767, 13.242], [10.079, 0.623, 12.01], [5.222, 2.472, 14.093], [4.372, 5.616, 20.132], [9.291, 6.871, 15.409], [4.6, 9.659, 13.776], [8.147, 6.437, 12.422], [1.08, 1.717, 16.371], [5.189, 8.513, 15.422], [7.028, 7.796, 11.516], [5.826, 0.852, 18.133]]}, "structure_after_r2SCAN": {"cell_angstrom": [10.5, 10.5, 29.0], "elements": "Si Si Si Si O Si O O O O O O O O Si O Si O O O O Si Si O Si O Si Si O Si O Si O O Si O O Si Si O Si O O O Si O Si O O O O O O O O Si O O O Si O O O O O O Si O O O Si O O O O Hf Hf Hf O O Hf O Hf O Hf O O Hf O O Hf Hf O O Hf Hf O O Hf Hf O O O O Hf O O Hf O Hf O O Hf O O O O O O O Hf O O O O Hf Hf O O O O O Hf Hf O O O O O O O O Hf Hf O O Ga Ga O O O Po O O Po O Po O Po O O Po O O O Po O", "tags": "10110101010010101001100110010000001010010001110011011111001011010101111012222222211112211112212111111122111221212121221211121121221112221212222211111111111111111111111", "positions_angstrom": [[9.272, 10.081, 17.025], [0.029, 0.477, 6.155], [5.474, 1.144, 10.699], [2.002, 2.18, 9.903], [0.359, 4.674, 5.516], [0.309, 3.979, 11.319], [9.82, 3.483, 7.538], [7.16, 1.085, 11.211], [0.684, 6.24, 7.726], [8.432, 10.326, 9.522], [0.181, 1.954, 5.504], [3.672, 9.9, 7.807], [0.183, 7.506, 9.952], [10.15, 7.222, 5.527], [4.472, 3.789, 9.471], [7.643, 7.976, 5.605], [10.369, 6.135, 9.111], [6.54, 6.491, 7.403], [8.519, 3.264, 5.235], [4.669, 10.177, 10.346], [2.731, 8.404, 9.733], [5.299, 6.483, 8.415], [2.772, 0.63, 7.206], [5.844, 4.54, 12.512], [7.681, 1.285, 9.648], [7.267, 3.893, 7.457], [9.726, 9.904, 8.676], [5.185, 5.873, 13.158], [4.418, 3.445, 7.906], [9.18, 8.419, 6.031], [9.658, 9.838, 5.356], [4.358, 3.107, 6.336], [4.987, 6.878, 5.324], [2.139, 1.494, 8.434], [2.098, 5.754, 12.919], [1.559, 10.446, 6.364], [7.752, 9.545, 16.749], [0.732, 6.16, 6.096], [6.57, 6.749, 5.815], [5.209, 7.982, 9.069], [3.713, 6.039, 5.987], [9.44, 8.628, 7.65], [3.912, 6.239, 7.591], [5.2, 2.765, 10.451], [4.057, 9.175, 9.226], [10.339, 9.869, 15.831], [8.556, 4.02, 8.412], [9.779, 0.637, 7.6], [7.075, 9.107, 12.912], [2.205, 6.668, 11.578], [2.232, 6.563, 5.594], [0.539, 2.655, 10.398], [5.224, 5.282, 9.54], [1.272, 9.09, 11.832], [8.336, 2.781, 9.486], [1.588, 7.9, 10.763], [7.074, 5.351, 5.164], [8.817, 5.601, 8.735], [9.383, 3.914, 12.031], [9.993, 3.36, 5.927], [0.41, 5.058, 10.132], [2.916, 3.532, 9.95], [3.708, 4.437, 5.639], [0.473, 10.063, 9.649], [3.584, 1.677, 6.247], [1.206, 6.506, 14.002], [7.146, 3.866, 5.833], [3.629, 5.56, 13.493], [2.154, 0.956, 11.004], [6.211, 1.092, 9.05], [0.816, 0.022, 11.201], [5.812, 2.971, 5.602], [3.407, 2.778, 18.64], [0.945, 6.821, 23.515], [7.949, 6.82, 23.508], [4.448, 0.202, 22.037], [6.198, 2.866, 23.138], [7.948, 0.203, 22.039], [6.198, 4.337, 21.745], [9.7, 6.865, 21.552], [9.697, 2.866, 23.144], [6.942, 6.599, 16.938], [7.892, 4.638, 13.1], [6.315, 3.244, 15.767], [9.282, 7.779, 19.53], [6.199, 6.864, 21.552], [9.699, 4.337, 21.754], [6.215, 6.468, 19.028], [2.565, 5.438, 17.585], [8.727, 4.153, 17.33], [2.145, 3.547, 17.085], [7.948, 5.451, 22.035], [7.944, 4.014, 23.565], [9.19, 1.211, 17.317], [0.948, 5.453, 22.04], [9.807, 2.966, 16.079], [4.88, 1.142, 12.285], [8.53, 4.476, 14.916], [1.761, 10.518, 15.884], [2.791, 1.066, 19.423], [9.792, 9.42, 18.427], [5.084, 8.35, 18.281], [2.695, 1.617, 21.555], [2.697, 9.59, 21.754], [9.544, 1.41, 19.397], [0.882, 5.395, 19.982], [7.384, 8.214, 19.298], [0.946, 0.204, 22.041], [6.2, 1.614, 21.555], [6.212, 10.012, 19.038], [2.694, 6.868, 21.557], [0.922, 0.604, 19.908], [4.448, 5.452, 22.036], [0.45, 3.09, 18.357], [4.45, 6.818, 23.511], [1.469, 4.323, 12.424], [9.697, 9.588, 21.749], [4.449, 4.011, 23.563], [4.438, 10.579, 19.934], [6.199, 9.586, 21.748], [5.233, 2.855, 17.513], [7.936, 0.257, 19.901], [8.046, 5.811, 19.847], [0.947, 1.571, 23.516], [8.6, 3.04, 19.696], [9.641, 4.572, 19.079], [2.698, 2.865, 23.141], [2.836, 10.589, 17.623], [7.946, 9.262, 23.565], [0.945, 9.263, 23.566], [6.066, 4.593, 18.048], [3.8, 2.975, 16.078], [2.59, 6.262, 19.391], [2.697, 8.116, 23.142], [4.448, 9.26, 23.565], [0.948, 4.014, 23.568], [9.908, 6.577, 18.163], [7.948, 1.571, 23.514], [0.677, 4.502, 15.915], [4.447, 1.569, 23.51], [2.698, 4.338, 21.752], [9.697, 1.617, 21.558], [6.198, 8.114, 23.138], [9.697, 8.115, 23.138], [5.226, 7.164, 12.125], [7.206, 2.638, 13.261], [7.269, 4.797, 16.386], [3.385, 8.704, 17.593], [3.029, 0.319, 14.392], [2.262, 8.06, 18.887], [2.314, 8.534, 16.08], [0.609, 6.696, 15.991], [5.84, 0.692, 14.617], [6.274, 6.071, 14.36], [7.229, 7.942, 15.423], [9.53, 1.883, 14.434], [8.357, 0.865, 13.23], [10.034, 0.592, 11.986], [5.23, 2.578, 14.013], [4.495, 5.822, 19.873], [9.312, 7.197, 15.297], [4.619, 9.79, 13.694], [8.111, 6.453, 12.116], [1.162, 1.949, 16.128], [5.168, 8.656, 15.315], [6.989, 7.878, 11.38], [5.937, 1.079, 17.903]]}, "run_times": ["melt and quench of 2 cells with the learned potential PET-MAD, 64 runs (167 atoms): 2,151 to 11,276 s each on 4 vCPUs (AMD EPYC, Intel Xeon).", "r²SCAN relaxation, 127 runs (167 atoms): 520 to 3,984 s each on 16 vCPUs (AMD EPYC, Intel Xeon).", "HSE06 single point, 4 runs (167 atoms): 663 to 1,108 s each on 16 vCPUs (AMD EPYC, Intel Xeon)."]}